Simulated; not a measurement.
{"material": "amorphous SiO₂/largely crystalline HfO₂ with an oxide layer of 50% Ca and 50% Pr", "family": "dipole layers between amorphous silica and largely crystalline hafnia", "design": {"dopant": "Pr", "codopant": "Ca", "share": 50}, "added_cations_1e14_per_cm2": {"Ca": 3.63, "Pr": 3.63}, "method": "Learned potentials made this structure. NEP89 quenched the two films, and PET-MAD relaxed them, and then, with every mass set to 25 u, melted the middle of the stack at 5000 K, held it at 3200 K for 4.5 ps, cooled it to 1400 K in 9 ps and then to 100 K, and relaxed it. r²SCAN in our DFT code at 500 eV (PAW, Γ point, dipole correction) then relaxed it for up to 12 steps, towards 0.12 eV/Å. Atoms tagged 0 stayed where the potentials put them, and those tagged 2 moved as one body. The undoped stacks' and crystalline oxides' values were calculated beforehand in our DFT code, with the same PAW files. A threshold shift is the vacuum step of a blank, which is the same stack with a layer of HfO₂, less this stack's. The learned potential is poor for open 4f shells, so it melted La in place of Pr, and only the DFT relaxation tells the two apart. There Pr is trivalent, with its 4f electrons held in the core, so their levels are left out of the gap.", "check_against_measurements": "This method missed its check: for six elements, differences between mean shifts were 0.32 V off, where 0.25 was allowed and predicting no change gives 0.44. That supports a large change's direction, and not its size. The other quantities are unchecked. No measured shift was compared for Ca. No measured shift was compared for Pr.", "limits": "There is no silicon channel, gate metal or fixed charge, and the layer was put at the interface by hand. The potentials have no explicit long-range electrostatics. PET-MAD's energies favour large dipoles more than r²SCAN's do, so it probably exaggerates differences between layers. The slab's free faces can set its gap. The melt's height is fixed by an assumed volume for each oxide, which the added thickness mostly repeats.", "note": "This is one small glass. Its step scatters from glass to glass by 0.6 to 1.2 V, depending on the layer, so only the mean of many is a prediction. A state's shares are as our DFT code divides it among the atoms, and another division would give other shares.", "caution": "Some of these results are doubtful; see the notes after them.", "zero_of_the_shifts": "The blank only adds HfO₂ to HfO₂, which should shift nothing, yet its vacuum step lies 0.26 ± 0.05 V from that of the stack with no layer, for an unknown cause. So the zero of these shifts is unsure by about that much, and those from the blank were mostly more negative than the measured ones.", "threshold_shift_of_all_cells_V": {"mean": -0.807, "standard_error": 0.086, "cells": 125, "mean_from_the_stack_with_no_layer": -0.549}, "r2SCAN": {"vacuum_step_hafnia_less_silica_eV": -0.287, "slab_gap_eV": 3.999, "highest_filled_state_shares": {"O": 0.94, "Si": 0.0, "Hf": 0.03, "Pr": 0.01, "Ca": 0.02}, "lowest_empty_state_shares": {"O": 0.65, "Si": 0.21, "Hf": 0.0, "Pr": 0.12, "Ca": 0.01}, "threshold_shift_V": -1.135, "largest_force_left_eV_per_angstrom": 0.11, "dopants": {"Ca": {"effective_coordination_number": 5.1, "oxygen_bond_angstrom": 2.324, "share_of_its_oxygens_on_Si": 0.48, "share_of_its_oxygens_on_Hf": 0.57}, "Pr": {"effective_coordination_number": 4.53, "oxygen_bond_angstrom": 2.338, "share_of_its_oxygens_on_Si": 0.71, "share_of_its_oxygens_on_Hf": 0.41}}, "Si_O_Si_bridges": 39, "oxygens_on_one_Si": 18, "O_O_bonds": 0}, "structure_from_the_learned_potentials": {"cell_angstrom": [10.5, 10.5, 29.0], "elements": "O O Si O O O O O O Si Si O Si Si Si O O O Si O O O Si O O O Si Si O O Si O O O Si O Si O O Si O O O O O Si O Si O Si Si O O Si Si Si O O O O O Si O O O O Si Si O O O O Hf Hf O Hf O O Hf O Hf O O Hf Hf O Hf O Hf O O O O O O Hf O O O O O Hf O Hf O O Hf Hf O O Hf O O O O O O O O O Hf O O O O Hf O O Hf Hf Hf O O Hf O Hf Hf O O O O O Hf O Pr O O O Pr O Ca Pr O Ca Ca O Pr Ca O O O O", "tags": "100001000111110101000100000111101001000111011101100111001001000100101010111212121111222121222211111122111121212122212122121122121111222222221122111111111111111111", "positions_angstrom": [[5.277, 4.046, 10.184], [2.27, 1.735, 8.391], [4.449, 5.534, 6.194], [8.019, 7.15, 5.201], [8.524, 3.012, 6.426], [1.954, 6.985, 10.69], [5.318, 6.712, 5.453], [0.569, 9.319, 8.641], [6.514, 10.289, 7.691], [2.967, 0.809, 9.547], [1.826, 0.168, 12.417], [5.829, 8.4, 9.653], [2.59, 7.647, 14.865], [3.273, 2.351, 13.686], [6.81, 8.898, 8.509], [9.093, 0.802, 15.462], [5.598, 1.404, 5.828], [8.317, 9.167, 9.177], [6.651, 0.181, 6.093], [6.735, 7.722, 7.399], [9.37, 0.597, 7.845], [0.97, 2.156, 16.338], [8.494, 4.187, 7.538], [1.124, 5.967, 8.317], [9.398, 8.479, 6.892], [2.342, 7.92, 7.17], [1.857, 1.486, 6.803], [9.642, 3.849, 10.187], [8.396, 0.38, 12.746], [0.546, 0.768, 13.151], [8.188, 1.546, 16.567], [7.057, 4.287, 8.238], [4.089, 8.3, 11.564], [2.818, 5.676, 6.1], [5.484, 4.293, 8.583], [2.625, 6.906, 13.344], [4.62, 2.615, 6.326], [8.17, 0.663, 5.656], [8.886, 5.684, 7.122], [5.675, 8.11, 11.254], [3.129, 0.738, 13.283], [6.147, 6.742, 11.93], [1.88, 10.378, 6.572], [4.341, 1.462, 10.124], [0.172, 5.057, 10.571], [1.572, 5.633, 9.848], [4.791, 5.529, 7.789], [2.614, 7.756, 11.947], [6.528, 9.376, 11.847], [1.972, 9.331, 7.805], [1.638, 6.504, 6.85], [8.192, 3.973, 10.8], [10.189, 2.446, 10.79], [4.925, 2.68, 11.051], [9.27, 1.555, 6.522], [6.573, 7.714, 5.779], [1.733, 9.086, 12.244], [0.367, 1.914, 6.244], [4.869, 4.063, 5.594], [6.285, 2.289, 11.777], [4.868, 2.918, 7.928], [9.285, 6.987, 6.24], [3.149, 9.836, 8.797], [3.877, 3.042, 12.285], [9.59, 3.572, 8.566], [6.321, 9.27, 5.306], [7.394, 9.724, 13.217], [9.541, 9.507, 8.148], [2.015, 0.808, 10.887], [3.066, 2.214, 6.006], [2.619, 4.478, 10.006], [0.346, 6.641, 5.848], [5.054, 4.458, 19.627], [8.384, 4.516, 19.656], [10.174, 0.556, 20.106], [3.128, 0.659, 22.262], [4.526, 2.86, 18.511], [8.378, 9.751, 21.783], [4.92, 9.555, 19.705], [6.627, 7.346, 23.796], [6.652, 7.148, 18.265], [6.207, 7.899, 16.534], [10.141, 5.629, 20.123], [6.133, 1.675, 18.498], [10.128, 5.907, 22.273], [3.124, 4.533, 23.747], [8.382, 3.242, 23.369], [7.056, 5.26, 14.675], [4.88, 8.494, 23.367], [4.578, 7.84, 18.81], [1.38, 7.023, 21.981], [4.877, 1.778, 21.976], [4.879, 7.025, 21.978], [3.126, 9.783, 23.73], [8.087, 5.529, 17.92], [8.536, 9.609, 19.525], [1.808, 3.033, 13.789], [0.61, 10.295, 17.868], [8.493, 8.366, 17.87], [10.075, 8.459, 19.962], [10.127, 7.345, 23.796], [3.128, 5.906, 22.273], [3.104, 10.424, 20.12], [0.055, 2.13, 14.594], [6.524, 0.502, 20.116], [8.35, 0.818, 18.064], [6.627, 5.909, 22.27], [0.093, 1.688, 18.197], [10.132, 2.093, 23.79], [4.983, 0.092, 17.99], [8.378, 8.497, 23.368], [1.605, 5.16, 17.951], [8.383, 4.501, 21.79], [1.382, 1.777, 21.971], [1.374, 9.749, 21.783], [6.591, 1.706, 16.463], [6.63, 9.789, 23.739], [9.896, 3.232, 19.413], [4.884, 9.75, 21.784], [10.133, 4.535, 23.747], [1.243, 9.557, 19.623], [3.128, 2.089, 23.796], [6.64, 5.762, 20.136], [3.166, 5.355, 20.019], [4.874, 4.499, 21.79], [4.878, 3.242, 23.371], [9.478, 3.724, 14.317], [6.629, 4.536, 23.741], [1.231, 4.27, 19.696], [3.17, 6.571, 18.021], [8.617, 4.846, 15.784], [1.772, 2.538, 18.882], [8.377, 7.026, 21.979], [10.13, 0.658, 22.263], [6.628, 2.096, 23.792], [1.378, 8.493, 23.367], [6.628, 0.66, 22.264], [3.131, 7.343, 23.799], [10.128, 9.787, 23.738], [8.38, 1.777, 21.976], [9.698, 6.427, 15.936], [6.824, 3.242, 19.601], [1.381, 3.242, 23.369], [1.378, 4.498, 21.788], [4.665, 0.126, 15.642], [6.307, 10.099, 14.342], [8.893, 2.987, 16.867], [3.852, 8.672, 14.772], [5.874, 7.294, 14.502], [5.036, 5.534, 17.965], [10.27, 6.908, 18.227], [9.565, 8.745, 15.611], [8.074, 8.38, 13.83], [6.949, 4.661, 12.398], [2.83, 3.31, 16.909], [1.223, 8.393, 15.183], [8.14, 1.329, 10.841], [1.617, 3.273, 11.502], [4.046, 2.421, 15.068], [3.086, 6.561, 15.994], [6.804, 8.525, 19.763], [1.86, 7.907, 18.636]]}, "structure_after_r2SCAN": {"cell_angstrom": [10.5, 10.5, 29.0], "elements": "O O Si O O O O O O Si Si O Si Si Si O O O Si O O O Si O O O Si Si O O Si O O O Si O Si O O Si O O O O O Si O Si O Si Si O O Si Si Si O O O O O Si O O O O Si Si O O O O Hf Hf O Hf O O Hf O Hf O O Hf Hf O Hf O Hf O O O O O O Hf O O O O O Hf O Hf O O Hf Hf O O Hf O O O O O O O O O Hf O O O O Hf O O Hf Hf Hf O O Hf O Hf Hf O O O O O Hf O Pr O O O Pr O Ca Pr O Ca Ca O Pr Ca O O O O", "tags": "100001000111110101000100000111101001000111011101100111001001000100101010111212121111222121222211111122111121212122212122121122121111222222221122111111111111111111", "positions_angstrom": [[5.273, 4.041, 10.18], [2.27, 1.735, 8.391], [4.449, 5.534, 6.194], [8.019, 7.15, 5.201], [8.524, 3.012, 6.426], [2.092, 6.882, 10.648], [5.318, 6.712, 5.453], [0.569, 9.319, 8.641], [6.514, 10.289, 7.691], [2.973, 0.806, 9.54], [1.9, 0.049, 12.385], [5.824, 8.381, 9.629], [2.744, 7.438, 14.824], [3.335, 2.205, 13.652], [6.81, 8.898, 8.509], [9.195, 0.499, 15.374], [5.598, 1.404, 5.828], [8.317, 9.171, 9.172], [6.651, 0.181, 6.093], [6.735, 7.722, 7.399], [9.37, 0.597, 7.845], [1.102, 1.894, 16.242], [8.494, 4.187, 7.538], [1.124, 5.967, 8.317], [9.398, 8.479, 6.892], [2.342, 7.92, 7.17], [1.857, 1.486, 6.803], [9.685, 3.797, 10.182], [8.452, 0.413, 12.749], [0.615, 0.597, 13.138], [8.304, 1.292, 16.456], [7.057, 4.287, 8.238], [4.214, 8.225, 11.602], [2.818, 5.676, 6.1], [5.484, 4.293, 8.583], [2.726, 6.748, 13.28], [4.62, 2.615, 6.326], [8.17, 0.663, 5.656], [8.886, 5.684, 7.122], [5.786, 8.068, 11.232], [3.22, 0.596, 13.233], [6.286, 6.691, 11.866], [1.88, 10.378, 6.572], [4.361, 1.449, 10.082], [0.192, 5.029, 10.565], [1.606, 5.56, 9.824], [4.791, 5.529, 7.789], [2.733, 7.648, 11.922], [6.711, 9.316, 11.757], [1.972, 9.331, 7.805], [1.638, 6.504, 6.85], [8.229, 3.877, 10.784], [10.249, 2.389, 10.742], [4.937, 2.653, 11.027], [9.27, 1.555, 6.522], [6.573, 7.714, 5.779], [1.834, 8.972, 12.172], [0.367, 1.914, 6.244], [4.869, 4.063, 5.594], [6.301, 2.259, 11.734], [4.868, 2.918, 7.928], [9.285, 6.987, 6.24], [3.149, 9.836, 8.797], [3.894, 2.97, 12.27], [9.59, 3.572, 8.566], [6.321, 9.27, 5.306], [7.549, 9.656, 13.161], [9.541, 9.507, 8.148], [2.046, 0.761, 10.884], [3.066, 2.214, 6.006], [2.591, 4.346, 9.94], [0.346, 6.641, 5.848], [5.224, 4.191, 19.51], [8.539, 4.263, 19.54], [10.339, 0.283, 19.982], [3.296, 0.364, 22.141], [4.669, 2.607, 18.41], [8.545, 9.456, 21.663], [5.084, 9.29, 19.582], [6.794, 7.051, 23.676], [6.805, 6.89, 18.148], [6.395, 7.748, 16.485], [10.303, 5.35, 20.004], [6.268, 1.413, 18.391], [10.295, 5.612, 22.153], [3.291, 4.238, 23.626], [8.549, 2.947, 23.249], [7.159, 5.182, 14.589], [5.047, 8.199, 23.247], [4.747, 7.565, 18.717], [1.547, 6.728, 21.86], [5.044, 1.482, 21.856], [5.046, 6.73, 21.858], [3.293, 9.488, 23.609], [8.242, 5.258, 17.783], [8.721, 9.336, 19.405], [1.868, 2.861, 13.793], [0.743, 10.002, 17.745], [8.714, 8.128, 17.75], [10.252, 8.181, 19.857], [10.294, 7.05, 23.675], [3.296, 5.611, 22.153], [3.268, 10.146, 20.005], [0.077, 1.944, 14.557], [6.664, 0.238, 19.992], [8.488, 0.605, 17.956], [6.795, 5.614, 22.15], [0.244, 1.411, 18.077], [10.299, 1.797, 23.669], [5.097, -0.153, 17.867], [8.546, 8.202, 23.248], [1.761, 4.888, 17.846], [8.55, 4.206, 21.67], [1.55, 1.482, 21.851], [1.541, 9.453, 21.662], [6.71, 1.465, 16.349], [6.798, 9.494, 23.619], [10.03, 2.981, 19.221], [5.051, 9.454, 21.663], [10.3, 4.24, 23.627], [1.415, 9.281, 19.506], [3.296, 1.794, 23.676], [6.811, 5.492, 20.021], [3.327, 5.083, 19.894], [5.041, 4.204, 21.67], [5.045, 2.947, 23.251], [9.553, 3.56, 14.143], [6.796, 4.24, 23.621], [1.376, 3.99, 19.584], [3.341, 6.3, 17.931], [8.716, 4.666, 15.657], [1.915, 2.252, 18.786], [8.544, 6.73, 21.858], [10.297, 0.362, 22.143], [6.795, 1.8, 23.672], [1.546, 8.197, 23.247], [6.795, 0.365, 22.144], [3.298, 7.048, 23.679], [10.295, 9.492, 23.618], [8.547, 1.481, 21.856], [9.823, 6.205, 15.803], [6.991, 2.98, 19.455], [1.548, 2.946, 23.249], [1.546, 4.202, 21.668], [4.746, -0.029, 15.561], [6.387, 9.867, 14.252], [9.056, 2.728, 16.623], [4.001, 8.466, 14.724], [6.066, 7.27, 14.396], [5.214, 5.272, 17.852], [10.458, 6.636, 18.112], [9.734, 8.545, 15.576], [8.287, 8.325, 13.724], [7.002, 4.578, 12.384], [2.951, 3.082, 16.83], [1.399, 8.199, 15.166], [8.164, 1.307, 10.815], [1.616, 3.252, 11.563], [4.157, 2.238, 15.008], [3.239, 6.318, 15.911], [6.982, 8.269, 19.625], [2.041, 7.642, 18.53]]}, "notes_on_the_results": {"known_limit": "Where our DFT code holds a lanthanide's 4f shell in the core, it uses pslibrary's PAW files with an added f projector. That projector was set by agreement with VASP, so a repeat in VASP isn't wholly independent. "}, "run_times": ["melt and quench of 2 cells with the learned potential PET-MAD, 64 runs (162 atoms): 2,072 to 5,404 s each on 4 vCPUs (AMD EPYC, Intel Xeon).", "r²SCAN relaxation in our DFT code, 126 runs (162 atoms): 146 to 1,388 s each on 16 vCPUs (AMD EPYC, Intel Xeon).", "HSE06 single point in our DFT code, 4 runs (162 atoms): 453 to 1,267 s each on 16 vCPUs (AMD EPYC, Intel Xeon)."]}